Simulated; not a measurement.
{"material": "amorphous Y₈₆La₈Al₆ oxide", "nominal_atomic_percent": {"Al": 2.4, "La": 3.2, "O": 60.0, "Y": 34.4}, "how_its_cells_were_made": "The learned potential PET-MAD-S 1.6 cooled 6 melts of about 100 atoms (starting temperature 3600 to 4100 K) at 79 to 760 K/ps, with its pressure corrected to DFT's, to 45% of their starting temperature, and then to 300 K in a few ps. VASP, in r²SCAN+rVV10 without spin, then relaxed each glass's atoms and volume at 0 K. Springs kept the hot anions from pairing. So fast a quench leaves more disorder than a real glass has, and the composition may really crystallise or unmix.", "remarks": ["Some of these results are doubtful; see the notes after them."], "cells": 5, "density": {"method": "The volume that VASP's r²SCAN+rVV10 gave after the learned potential's quench.", "known_error": "It was 4% from the measured density (root mean square) in 45 oxide glasses and dense films.", "g_per_cm3": 5.17}, "thermal_conductivity": {"method": "Calculated by the harmonic theory of Allen and Feldman, in r²SCAN+rVV10 without spin, by our plane-wave PAW DFT code. That relaxed each cell's atoms again at its volume, to 0.003 eV/Å, and found its force constants by perturbation theory, at 500 eV and Γ. They were interpolated to 4×4×4 wavevectors, with the long-ranged forces of the Born charges. A mode's diffusivity sums its couplings to the others by the heat flux, and we gave that sum's delta function a Gaussian's standard deviation of 0.98 to 1 meV, which is four spacings of the lower half of the modes. The modes have Bose–Einstein statistics, and the structure is frozen at every temperature. Anharmonicity, the long free paths of sound waves, any electrons' heat and a film's interfaces are left out.", "known_error": "It usually reads low, and it failed its check on films. For about 55 bulk oxide glasses at room temperature, it gave a median 0.8 of the measured value, and 0.65 to 1.1 for eight in ten. About a quarter of those were measured as diffusivities, which we multiplied by our own heat capacities. For 19 oxide and nitride films the median was 0.8 too, but that range was 0.5 to 1.6, and it predicted the changes between one laboratory's films no better than assuming none. In–Zn and In–Ga–Zn oxides read 0.45 to 0.75, and no oxide of Hf or Zr could be checked. Other temperatures are nearly unchecked, and the cold values can be much lower still, as Si₃N₄'s was at 100 K.", "numerical_tests": "In tests on three to fourteen oxide cells each, other k-points, a higher cutoff or HSE06 moved the value at 300 K by under 2%. Twice the atoms moved Al₂O₃'s by 2%, and SiO₂'s by −1 ± 8%. VASP's force constants, with our own sum, agreed within 3% in two cells.", "cautions": ["Some of these results are doubtful; see the notes after them."], "at_300_k_w_per_m_k": 0.896, "its_standard_error_over_the_cells": 0.01, "by_cell_at_300_k_w_per_m_k": {"1": 0.879, "2": 0.859, "3": 0.892, "4": 0.939, "5": 0.912}, "thermal_diffusivity_at_300_k_mm2_per_s": 0.39, "by_temperature_w_per_m_k": {"100 K": 0.485, "150 K": 0.66, "200 K": 0.774, "250 K": 0.847, "300 K": 0.896, "400 K": 0.953, "500 K": 0.983, "600 K": 1.0}, "notes_on_the_results": {"cautions": ["In cell 4, the Bragg reflections are near or over our limit for a glass, so there may be some crystalline order."]}}, "minimum_thermal_conductivity": {"method": "Cahill and Pohl's formula, for comparison, with the speeds of sound from Voigt's averages of VASP's r²SCAN+rVV10 elastic constants. For those a learned potential proposed how the ions follow a strain.", "known_error": "For about 75 oxides and nitrides, the value at 300 K was a median 1.0 times the measured one, and 0.7 to 1.6 for eight in ten. Such cells' Young's moduli average about a fifth under the measured ones, so the speeds are probably a tenth low.", "longitudinal_and_transverse_speeds_km_per_s": [5.54, 2.92], "at_300_k_w_per_m_k": 0.94, "at_high_temperature_w_per_m_k": 1.1}, "thermodynamics": {"method": "Our harmonic sums over the same r²SCAN+rVV10 modes of our DFT code, at constant volume.", "known_error": "They weren't checked against measurements. They leave out anharmonicity, expansion, the glass transition and the configurational entropy.", "heat_capacity_j_per_g_k": {"100 K": 0.191, "150 K": 0.29, "200 K": 0.362, "250 K": 0.411, "300 K": 0.444, "400 K": 0.485, "500 K": 0.506, "600 K": 0.519}, "vibrational_entropy_at_300_k_j_per_k_and_mole_of_atoms": 21.6, "zero_point_energy_mev_per_atom": 59.0}, "vibrations": {"method": "Our sums over the same harmonic r²SCAN+rVV10 modes and Allen–Feldman diffusivities of our DFT code, with the cells pooled. A participation ratio is 1 where all atoms share a mode's energy equally.", "known_error": "They weren't checked against measurements. In four cells of various glasses, VASP's wavenumbers agreed within about 5 cm⁻¹ (root mean square). So small a cell describes the lowest band poorly, and overstates a localised mode's participation ratio.", "columns": ["per cent of the modes", "their mean diffusivity in mm²/s", "per cent of the conductivity at 300 K", "their mean participation ratio at Γ", "per cent of the infrared intensity at Γ, by the Born charges of every cell"], "by_wavenumber_per_cm": {"0 to 50": [1.4, 1.125, 4.9, 0.2, 0.1], "50 to 100": [7.2, 0.618, 14.1, 0.27, 1.1], "100 to 150": [10.9, 0.532, 17.8, 0.31, 2.5], "150 to 200": [10.4, 0.486, 15.2, 0.36, 5.0], "200 to 250": [9.9, 0.394, 11.2, 0.42, 11.0], "250 to 300": [10.1, 0.307, 8.5, 0.44, 16.2], "300 to 350": [9.6, 0.288, 7.2, 0.37, 21.0], "350 to 400": [9.4, 0.274, 6.3, 0.35, 16.1], "400 to 450": [8.6, 0.269, 5.3, 0.33, 12.0], "450 to 500": [6.3, 0.247, 3.3, 0.31, 5.8], "500 to 550": [4.7, 0.252, 2.3, 0.31, 2.3], "550 to 600": [5.0, 0.265, 2.3, 0.29, 2.2], "600 to 650": [3.5, 0.214, 1.2, 0.17, 1.5], "650 to 700": [1.7, 0.134, 0.3, 0.08, 1.3], "700 to 750": [0.7, 0.08, 0.1, 0.05, 1.0], "750 to 800": [0.4, 0.064, 0.0, 0.04, 0.6], "800 to 850": [0.1, 0.019, 0.0, 0.03, 0.2]}}, "dielectric_response": {"method": "Perturbation theory in r²SCAN+rVV10 by our DFT code, on a shifted 2×2×2 mesh, with the ions' part from the harmonic modes at Γ. One soft mode can dominate that part in a cell, so these are medians over every cell.", "known_error": "These weren't themselves checked against measurements. In 356 oxide cells both constants were a median 2% above those of a method in VASP, whose static constant erred by about 25% against measured oxides. That one was 1.6 to 1.8 times too high for five of nine films with much La or Zr, and only 0.4 to 0.6 of the four highest measured constants, those of Nb₂O₅, SrTa₂O₆, LaLuO₃ and a bismuth borate.", "electronic_dielectric_constant": 3.93, "static_dielectric_constant": 18.8, "mean_born_charges_e": {"Al": 2.66, "La": 4.01, "O": -2.44, "Y": 3.69}}, "notes_on_the_results": {"remarks": ["2 of the 6 melts showed Bragg peaks at first, and ended amorphous only when cooled again, faster.", "1 of the 6 melts ended with crystallites or stacked layers, and is left out."]}, "run_times": ["r²SCAN+rVV10 relaxation, perturbation theory with a field and Allen–Feldman sums in our DFT code, 5 runs (100 atoms): 606 to 704 s each on 16 vCPUs (AMD EPYC)."]}